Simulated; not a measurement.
{"formula": "TiIn2", "space_group": "Cmmm", "property": "Bader charges", "method": {"name": "r²SCAN, with Bader's analysis of the density", "program": "our DFT code", "known_error": "In our tests on over 100 crystals, our DFT code's and VASP's mean charges of an element differed by 0.01 e in the median, and by about 0.3 e at most, in perchlorates, where our DFT code's match a calculation with all the electrons."}, "notes": ["Sites are numbered by element in the order of the structure's list, and are given only where an element's atoms differ by 0.05 e or more.", "A Bader charge is not an oxidation state: in a salt it's usually smaller, and in an alloy it also counts how the atoms share the space.", "Our own script averages the atoms' charges, and gives any maximum of the density on a bond between two like atoms of a non-metal or metalloid to those atoms.", "Electrons between the atoms, as in an electride, count as an atom's unless the density has a maximum there."], "values": {"mean_charges_e": {"Ti": 0.99, "In": -0.49}, "charges_of_unlike_sites_e": {"In1": -0.4, "In2": -0.44, "In3": -0.57}, "mean_basin_volumes_Å3": {"Ti": 13.9, "In": 23.4}}, "structure": {"cell": {"a": 4.26, "b": 13.113, "c": 4.347}, "sites": [["Ti", "4i", 0, 0.3421, 0], ["In", "2a", 0, 0, 0], ["In", "2c", 0.5, 0, 0.5], ["In", "4j", 0, 0.1761, 0.5]], "relaxed_in": "r²SCAN", "starting_structure": "a calculated one from the Alexandria database"}, "ground_state": {"method": "r²SCAN", "program": "our DFT code", "energy_above_hull_meV_per_atom": 88, "magnetic_order": "none"}, "run_times": {"this_property": ["Our DFT code, r²SCAN single point with Bader charges (6 atoms, 756 k-points): 30 s on 4 vCPUs (Intel Xeon)."]}}